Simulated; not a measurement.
{"formula": "V5Cr4Ru", "space_group": "P4/mmm", "property": "plasma frequency and Fermi velocity", "method": {"name": "r²SCAN", "program": "The DFT code and BoltzTraP2 26.3.1", "known_error": "In our tests on 28 metals, its plasma frequencies missed the measured ones by 13% in the median and were mostly too high, most of all in the magnets Fe and FeSn, at 1.7 and 2.6 times the measured."}, "notes": ["BoltzTraP2 interpolated the bands from 2640 irreducible k-points. The sums over the Fermi surface are at 300 K, without spin–orbit coupling. The plasma frequency is Drude's, unscreened. All electrons are taken to have one mean free path λ, which isn't calculated. Correlations that make electrons heavier are left out.", "These are the figures of the magnetic order that is given, and can change much with that order.", "The remaining notes are on the crystal's structure and ground state.", "r²SCAN puts the magnetic metals Cr, Fe and Co too low in energy beside many of their compounds, so one that has been made can seem unstable, most of all where that element is among its competing phases.", "r²SCAN can give a metal moments that are too large, or that the real one lacks, and can choose the wrong order."], "caution": "The crystal's structure or ground state is in some doubt; see the notes after the results.", "structure": {"cell": {"a": 2.946, "c": 14.745}, "sites": [["V", "1a", 0, 0, 0], ["V", "2g", 0, 0, 0.199], ["V", "2g", 0, 0, 0.3958], ["Cr", "2h", 0.5, 0.5, 0.0999], ["Cr", "2h", 0.5, 0.5, 0.2992], ["Ru", "1d", 0.5, 0.5, 0.5]], "relaxed_in": "r²SCAN", "starting_structure": "a calculated one from the Open Quantum Materials Database"}, "values": {"plasma_frequency_eV": 4.94, "rms_fermi_velocity_1e5_m_per_s": 4.13, "resistivity_times_mean_free_path_1e-16_ohm_m2": 9.48, "lowest_plasma_frequency_eV": 3.75, "highest_plasma_frequency_eV": 5.44, "resistivity_times_mean_free_path_along_best_axis_1e-16_ohm_m2": 7.86, "resistivity_times_mean_free_path_along_worst_axis_1e-16_ohm_m2": 16.2, "spin_polarisation_of_current_percent": -26}, "ground_state": {"method": "r²SCAN", "program": "dft", "energy_above_hull_meV_per_atom": 53, "magnetic_order": "ferrimagnetic", "kind_of_order_is_decided_in_this_method": false}, "notes_on_the_results": {"notes": ["The plasma frequency is 5.44 eV in the ab plane and 3.75 along c, with a root mean square of 4.94.", "The resistivity times λ is 7.86 × 10⁻¹⁶ Ω m² in the ab plane and 16.2 along c, with a harmonic mean of 9.48.", "The mean plasma frequency is 3.01 eV for the majority spin and 3.91 eV for the minority spin, which add in squares. In these sums the two spins have 0.13 and 0.57 states per eV and atom, with root-mean-square velocities of 5.87 and 3.62 × 10⁵ m/s. With one relaxation time, the current's spin polarisation is 26%, in favour of the minority spin.", "The remaining notes are on the crystal's structure and ground state.", "The magnetic order is undecided, since the lowest states are too close to rank with confidence."]}, "run_times": {"this_property": ["r²SCAN single point with band energies, 14 runs (10 atoms, 676 k-points, spin-polarised): from 20 s (bands at 77 k-points) to 36 s (bands at 528 k-points) on 16 vCPUs (AMD EPYC), summing to 7.1 min.", "BoltzTraP2, band interpolation and Boltzmann transport, 5 runs (10 atoms, 20 bands): from 6 s (77 irreducible k-points) to 68 s (2,640 irreducible k-points) on 4 vCPUs (AMD EPYC), summing to 1.9 min.", "Together these used 2.0 vCPU-hours."]}}